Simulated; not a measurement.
{"formula": "Pu3O5N", "space_group": "C2/c", "property": "magnetic ground state among collinear orders", "method": {"name": "r²SCAN", "program": "dft", "known_error": "On compounds of Ce, Yb and the actinides in our tests, it told rightly whether a magnet has a net moment or is an antiferromagnet in 29 of 41, and gave moments to 30 of 43 that have no magnetic order."}, "notes": ["The moments are spins alone, and a site's is that within a sphere whose radius is about 0.4 of its atom's shortest bond.", "A label such as Pu1 counts that element's sites, in the structure's order.", "The values with spin–orbit coupling rest on a further run, with no atom moved and the spins started along c. All the others leave it out. A small change in an actinide's spin doesn't show that the coupling matters little.", "The polarisation is averaged over about 0.1 eV.", "A partly filled 5f shell has several states in r²SCAN, and a calculation can end in one that is up to 0.1 eV per atom above the lowest, with another gap and another ranking of the magnetic orders.", "The moments on plutonium are the spins alone, without the orbital moment, which opposes the spin and is usually as large or larger. The real moments on plutonium, and their order, may be quite different, or they may vanish.", "r²SCAN can give a metal moments that are too large, or that the real one lacks, and can choose the wrong order."], "caution": "Some of these results are doubtful; see the notes after them.", "structure": {"cell": {"a": 12.048, "b": 5.39, "c": 7.531, "beta": 108.12}, "sites": [["Pu", "4a", 0, 0, 0], ["Pu", "8f", 0.1654, 0.4931, 0.3324], ["N", "4e", 0, 0.2182, 0.25], ["O", "4e", 0, 0.7303, 0.25], ["O", "8f", 0.1656, 0.2492, 0.0785], ["O", "8f", 0.168, 0.2531, 0.5877]], "relaxed_in": "r²SCAN", "starting_structure": "a calculated one from the Alexandria database"}, "values": {"magnetic_order": "ferromagnetic", "kind_of_order_is_decided_in_this_method": true, "net_moment_μB_per_formula_unit": 11.0, "magnetisation_T": 1.1, "site_moments_μB": {"Pu1": 3.28, "Pu2": 3.56, "N": -0.41, "O1": -0.07, "O2": -0.06, "O3": -0.05}, "spin_polarisation_at_fermi_level_percent": 100, "whole_band_gap_of_the_insulating_spin_eV": 2.71, "with_spin_orbit": {"sizes_of_spin_moments_μB": {"Pu": {"from": 3.11, "to": 3.39}, "N": 0.36}, "net_spin_moment_μB_per_formula_unit": 10.58}, "without_it_on_the_same_k_points": {"sizes_of_spin_moments_μB": {"Pu": {"from": 3.28, "to": 3.56}, "N": 0.41}, "net_spin_moment_μB_per_formula_unit": 11.0}, "list_of_orders": [{"order": "parallel spins", "energy_meV_per_magnetic_atom": 0}, {"order": "spins opposed in none of the Pu1–Pu1 pairs at 3.77 Å and 1/3 of the Pu2–Pu2 pairs at 3.77 Å", "energy_meV_per_magnetic_atom": 15.0}, {"order": "spins opposed in half of the Pu1–Pu1 pairs at 3.77 Å and half of the Pu2–Pu2 pairs at 3.77 Å", "energy_meV_per_magnetic_atom": 35}, {"order": "spins opposed in all of the Pu1–Pu1 pairs at 3.77 Å and all of the Pu2–Pu2 pairs at 3.77 Å", "energy_meV_per_magnetic_atom": 58}]}, "ground_state": {"method": "r²SCAN", "program": "dft", "energy_above_hull_meV_per_atom": 56}, "notes_on_the_results": {"notes": ["By their coarse meshes of k-points, the list's energies can be several meV off.", "This is the lowest state found from 12 collinear starts. The list's distances and energies, per Pu, are from rougher runs with fewer k-points, on the structure relaxed from parallel spins. With the two compared states relaxed and with the full k-points, the best other state lies 12.8 meV per Pu higher. The best other state turns over less often than the simplest orders do, as with two layers up and two down, or unevenly, as with one spin in four. Against parallel spins, the lowest of the simplest lies at +39 meV per Pu with the full k-points. The list leaves out further states, from +38 up.", "It is a half-metal, with its gap in the minority spin. r²SCAN puts the filled 5f levels of plutonium too high and the empty ones too low, which can close a gap, and then makes its magnetic order and spin polarisation unreliable. Such salts are usually insulators, so the real crystal may well have a gap."]}}